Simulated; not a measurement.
{"film": "amorphous GeO₂", "guest": "Tl", "charge": "+1", "method": "Plane-wave PAW DFT in our DFT code, at Γ, in fixed periodic cells with one added atom of the guest. Many starts were proposed by a learned potential, and r²SCAN found every structure here, with a cutoff of 330 eV, coarse grids and a held total spin. Energies are single points at those structures, with a free spin and the program's search for lower electronic states, in r²SCAN, r²SCAN+rVV10 and PBEsol at 570 eV, and in HSE06 and DD-PBE0 at 510 eV. (The cutoffs are smooth, and the program's warnings quote their upper ends, 10% higher.) Another method may prefer another site, spin or path than r²SCAN's. DD-PBE0 is PBE0 with 1/ε∞ of exact exchange, here 0.4. A full shell with a wide gap was tested for a magnetic state only in r²SCAN. There is no spin–orbit coupling, and no thermal or zero-point term. A cell's highest filled and lowest empty Kohn–Sham levels are given where they lie at the guest, shifted for its images, which can put them outside the gap.", "cells": "The film is modelled by 6 periodic cells, with no surface, which were chosen from 11 for a low energy and a wide gap. First the learned potential PET-MAD-S 1.6 quenched them from the melt at a median rate of about 60 K/ps, with springs to keep hot anions from pairing. r²SCAN, in an earlier build of our DFT code, then aged each by keeping whichever of over 100 local disturbances lowered it, and r²SCAN+rVV10 relaxed it to zero stress. This record uses 2 of them.", "check_against_measurements": "This film and charge haven't been checked. In the method's main check, which it missed, singly charged ions' barriers in SiO₂ and As₂Se₃ were about a quarter too low. Six looser comparisons were from 56% too low to 31% too high, and four disputed or doubtful measurements were missed by factors of 2 to 9.", "known_errors": "Cells' barriers scatter by a median 21% of their mean. A missed chain leaves a barrier too high, and a missed site too low. Searched twice as hard from another seed, 11 barriers under 2.8 eV moved by a mean of 7% (37% at worst). Higher ones are usually too high: 11 moved by a mean of 12% (39% at worst), mostly downwards. The RPA, at r²SCAN's structures, differed from 113 full shells' barriers by a mean of 4%, and VASP's r²SCAN from 14 barriers by 1%. In cells four times as large, 9 barriers at charge +1 moved by a mean of 1.4%, and 3 other saddles weren't found again. Real films have rarer and deeper traps, and other defects, than a few small cells do.", "film_alone": {"atoms_in_a_cell": {"Ge": 36, "O": 72}, "density_g_per_cm3": 3.45, "r²SCAN_permittivity_at_Γ_as_a_median_of_three_cells": {"static": 5.12, "optical": 2.5}, "gap_at_Γ_eV": {"r²SCAN": 4.08, "r²SCAN+rVV10": 4.04, "PBEsol": 3.39, "HSE06": 5.33, "DD-PBE0": 7.73}}, "definitions": "A cell's barrier is the highest top on the lowest chain of hops found that takes the guest from its lowest site to a site at least 10 Å away, and counts from the lowest site. The search, in r²SCAN, pulled the guest from the low sites in many directions, ran elastic bands between some of them, converged the saddles that mattered, and relaxed to both sides of each. The other methods were run only at the first site and r²SCAN's one or two highest tops, so they can miss their own highest. It's that atom's own barrier, with no field and no other defect. The charge is the whole cell's, and the barrier has no correction for its images. The film's strain energy is that of its atoms as they stand, with the guest taken away, over the untouched film. Its lasting change compares the last site with the first, each emptied and relaxed. Two of the film's atoms count as bonded up to 0.33 Å over their covalent radii's sum, unless both are Si, Ge, B or P and they share two or more N, O or C neighbours. A bond is listed as broken or made only if their distance also changes by over 0.5 Å, and a metal's contacts with metals, Si or Ge aren't listed.", "this_charge's_mean_energy_over_the_stablest_at_mid-gap_eV": {"r²SCAN": 0.0, "HSE06": 0.0}, "mean_barrier_eV": {"r²SCAN": 0.78, "r²SCAN+rVV10": 0.74, "PBEsol": 0.61, "HSE06": 0.89, "DD-PBE0": 0.88}, "methods_spread_percent_of_r²SCAN's": 36, "methods_agree_on_the_cells'_order": true, "rates": {"about": "log₁₀ of the rate a second of such a move, from each method's mean barrier, with an assumed prefactor of 10¹³ a second, no field, and the film and the charge unchanged. An error of 0.2 eV is 1.5 powers of ten at 400 °C.", "100 °C": {"r²SCAN": 2.5, "r²SCAN+rVV10": 3.0, "PBEsol": 4.8, "HSE06": 1.0, "DD-PBE0": 1.1, "r²SCAN's_slowest_and_fastest_cells": [1.6, 3.4]}, "400 °C": {"r²SCAN": 7.2, "r²SCAN+rVV10": 7.5, "PBEsol": 8.4, "HSE06": 6.3, "DD-PBE0": 6.4, "r²SCAN's_slowest_and_fastest_cells": [6.7, 7.7]}}, "by_cell": {"cell 1": {"search": "93 pulls and 2 bands met 17 sites and 3 converged saddles, in 1,995 force calls, until nothing was left to try.", "barrier_eV": {"r²SCAN": 0.71, "r²SCAN+rVV10": 0.69, "PBEsol": 0.55, "HSE06": 0.79, "DD-PBE0": 0.79}, "r²SCAN": {"lowest_site": {"film's_bonds_changed": "none", "neighbours_Å": "none (the nearest is O at 2.97)", "guest's_Bader_charge_e": 0.89, "cell's_moment_μB": 0, "film's_strain_energy_eV": 0.22, "atoms_within_3.6_Å_of_the_guest_xyz": "O -1.79 -0.60 -2.30; O 1.64 2.31 1.03; O 0.45 -0.74 2.91; O -2.85 -0.81 0.76; O -0.98 2.48 1.58; O -1.86 2.07 -1.69; O 3.16 -0.83 -0.38; O -1.57 -3.09 -0.39"}, "highest_top": {"distance_from_the_lowest_site_Å": 6.3, "film's_bonds_changed_since_then": "none", "neighbours_Å": "O 2.63, O 2.65", "guest's_Bader_charge_e": 0.86, "cell's_moment_μB": 0, "highest_filled_level": {"over_the_film's_valence_edge_eV": -0.15, "share_on_the_guest": 0.39}, "film's_strain_energy_eV": 0.6, "atoms_within_3.6_Å_of_the_guest_xyz": "O -0.37 2.26 -1.28; O 2.06 -0.53 1.58; O 2.61 0.00 -0.98; O -0.58 -2.81 0.38; O -2.73 -0.97 0.18; O -2.21 0.27 -2.18; O 2.00 -2.80 -0.57; Ge -2.25 -2.52 0.87; Ge -1.74 1.93 -2.35; Ge 3.46 -0.43 0.52"}, "hops": [{"top_eV": 0.61, "top_is": "a site with next to no barrier beside it", "neighbours_at_the_top_Å": "O 2.65", "next_site_eV": 0.45, "neighbours_there_Å": "O 2.70", "guest_moves_Å": 5.6, "film's_largest_move_Å": 0.3, "lesser_sites_passed": 2}, {"top_eV": 0.71, "neighbours_at_the_top_Å": "O 2.63, O 2.65", "next_site_eV": 0.14, "neighbours_there_Å": "O 2.68", "guest_moves_Å": 6.7, "film's_largest_move_Å": 0.4, "lesser_sites_passed": 1}, {"top_eV": 0.5, "neighbours_at_the_top_Å": "none (the nearest is O at 2.98)", "next_site_eV": 0.46, "neighbours_there_Å": "none (the nearest is O at 3.01)", "guest_moves_Å": 4.0, "film's_largest_move_Å": 0.4}], "film's_bonds_changed_at_the_end": "none", "lasting_change_in_the_film_eV": 0.0}}, "cell 2": {"search": "242 pulls and 2 bands met 24 sites and 5 converged saddles, in 5,365 force calls, of which the last 3,595 gained little or nothing.", "barrier_eV": {"r²SCAN": 0.84, "r²SCAN+rVV10": 0.78, "PBEsol": 0.66, "HSE06": 1.0, "DD-PBE0": 0.97}, "r²SCAN": {"lowest_site": {"film's_bonds_changed": "none", "neighbours_Å": "none (the nearest is O at 2.86)", "guest's_Bader_charge_e": 0.89, "cell's_moment_μB": 0, "film's_strain_energy_eV": 0.24, "atoms_within_3.6_Å_of_the_guest_xyz": "O 1.68 1.46 -1.79; O -1.33 1.70 1.89; O 0.92 -2.27 -1.81; O -0.33 -0.57 3.00; O 1.95 0.98 2.52; O 1.65 2.84 0.58; O 3.24 -1.14 -1.07"}, "highest_top": {"distance_from_the_lowest_site_Å": 5.1, "film's_bonds_changed_since_then": "none", "neighbours_Å": "O 2.68, O 2.70", "guest's_Bader_charge_e": 0.84, "cell's_moment_μB": 0, "highest_filled_level": {"over_the_film's_valence_edge_eV": -0.08, "share_on_the_guest": 0.37}, "film's_strain_energy_eV": 0.62, "atoms_within_3.6_Å_of_the_guest_xyz": "O 1.84 1.04 -1.64; O -2.11 -1.06 -1.31; O 2.32 0.35 1.38; O 0.94 2.56 0.42; O -1.49 -2.08 1.24; O 0.57 -1.21 2.83; Ge -2.16 -2.50 -0.32; Ge 1.44 2.76 -1.26; Ge 2.16 2.07 1.61; O -2.17 1.57 -2.18; Ge 2.29 -0.96 2.56"}, "hops": [{"top_eV": 0.84, "neighbours_at_the_top_Å": "O 2.68, O 2.70", "next_site_eV": 0.04, "neighbours_there_Å": "none (the nearest is O at 2.75)", "guest_moves_Å": 6.9, "film's_largest_move_Å": 0.2, "lesser_sites_passed": 2}, {"top_eV": 0.16, "neighbours_at_the_top_Å": "none (the nearest is O at 2.80)", "next_site_eV": 0.06, "neighbours_there_Å": "none (the nearest is O at 2.92)", "guest_moves_Å": 4.0, "film's_largest_move_Å": 0.2, "lesser_sites_passed": 1}], "film's_bonds_changed_at_the_end": "none", "lasting_change_in_the_film_eV": 0.0}}}, "run_times": ["further relaxations at one charge, in r²SCAN at the searches' cutoff, in our DFT code, 2 runs (109 atoms): 53 to 67 s each on one H100.", "a stretch of the search for hops, in r²SCAN at the searches' cutoff, in our DFT code, 2 runs (109 atoms): 209 to 566 s each on one H100.", "single points in r²SCAN, with the search for lower states, in our DFT code, 4 runs (108 to 109 atoms): 156 to 313 s each on 8 vCPUs (AMD EPYC 9755).", "single points in r²SCAN, then r²SCAN+rVV10, then PBEsol, with the search for lower states, in our DFT code, 5 runs (109 atoms): 85 to 153 s each on 8 vCPUs (AMD EPYC 9755).", "single points in HSE06, then DD-PBE0, with the search for lower states, in our DFT code, 5 runs (109 atoms): 15 to 18 s each on one H100.", "relaxations of the film with the guest taken out, in r²SCAN at the searches' cutoff, in our DFT code, 2 runs (108 atoms): 136 to 167 s each on 4 vCPUs (AMD EPYC 9755)."]}